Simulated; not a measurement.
{"property": "how strain changes a hop's barrier", "host": "orthorhombic Si2N2O", "formula": "Si2N2O", "defect": "an interstitial W", "symbol": "W_i", "method": "Plane-wave PAW DFT, in a supercell of 160 sites with one k-point away from Γ, Gaussian smearing of 0.01 eV and no symmetry, at 0 K and without vibrations, dispersion or spin–orbit coupling. The starts are the lowest form and the highest saddle of the lowest path for long-range travel that a search with elastic bands had found in r²SCAN, without strain and with an older build. r²SCAN relaxed the atoms to 0.005 eV/Å without strain, and to 0.01 at each strain of the series. The saddle, to twice those forces, came from a minimum-mode search that tested its curvature and order once but not its ends, and was mostly followed by relaxations across that mode and our own Newton steps along it. HSE06 and PBEsol each moved the atoms again, without strain. Each method has its own lattice and elastic constants, and its cutoff's middle is 570 eV in r²SCAN, 510 eV in HSE06 and 510 eV in PBEsol. Each relaxed cell was searched for lower electronic states, with an open shell's net spin held. A strained one starts from the unstrained structure and magnetic order, so another form may come lower under strain. Dipoles come from the stress less the perfect supercell's, averaged over the defect's own symmetry. Charged formation energies have Kumagai and Oba's correction, with r²SCAN's static permittivity and its slope in the strain. Their dipoles take the band edge's own slope, in place of the program's estimated offset. A barrier is a plain difference of energies.", "known_error": "This kind missed its check against measurements. The main methods missed five measured migration volumes, all small, by 93% of their mean size on average. Only one was in a host with a gap, germanium, where r²SCAN has the right sign but over twice the size. No saddle's anisotropy was checked. A migration volume can depend on the supercell's size, mostly in oxides and Ge. In r²SCAN a larger supercell changed 13 of 77 migration volumes by over 10% and 0.5 Å³, with a median of 19% among those. Ten of them were among the 32 in oxides, and two among the five in Ge.", "definitions": "Strain and stress are positive in tension. The conventional cell's a lies along x and its b in the plane of x and y, and tensors are listed as xx, yy, zz, yz, xz and xy. The elastic dipole is minus the formation energy's slope in the strain, with the atoms' chemical potentials fixed. The relaxation volume is that energy's slope in the pressure, where 1 Å³ is 6.24 meV/GPa. It's the crystal's change of volume at a fixed number of sites. An atom's listed neighbours are only its nearest, and may leave out bonds that are over about a tenth longer. A charged defect's values depend on where its electrons go, and have the Fermi level tied to the valence band's top unless they name the conduction band. Where a strain splits either edge, dipoles and slopes take its mean. The barrier is the saddle's energy over the lowest form's, which needn't lie beside it, and leaves out the defect's formation. The migration dipole is the saddle's less the mean over the lowest form's orientations, and a positive migration volume means that pressure raises the barrier. Under biaxial strain the crystal is a film on the named plane with a free face, and under uniaxial stress a bar along the named direction with free sides, both by linear elasticity.", "notes": ["By the search, a change of spin on the way could lower the barrier.", "This charge needn't be the stable one at a given Fermi level.", "The series changes the barrier by more than the margin at which the search met another saddle on this path. No such rival was strained, so at the larger strains this needn't be the barrier to travel.", "Without strain, one such path runs only along one line, or any equivalent one, and the search found none as low that spreads further.", "All the methods share a supercell and k-point that needn't have the host's symmetry. Where an unpaired electron has nearly equal orbitals to choose from, that can pick one or turn the dipole.", "At a biaxial strain of -2% in r²SCAN, the saddle may have changed its form, as its energy is 36 meV higher than the stresses account for.", "At a biaxial strain of -2% in r²SCAN, the search took the saddle to another electronic state, 0.07 eV lower.", "At some strains the program doubted the state or energy of the saddle (changed_orbitals)."], "host_crystal": {"space_group": "Cmc2_1", "a_b_c_Å": {"r²SCAN": [8.885, 5.501, 4.856], "HSE06": [8.887, 5.506, 4.857], "PBEsol": [8.92, 5.517, 4.864]}, "volume_per_atom_Å3": {"r²SCAN": 11.87, "HSE06": 11.88, "PBEsol": 11.97}, "bulk_modulus_GPa": {"r²SCAN": 134, "HSE06": 143, "PBEsol": 123}, "elastic_constants_in_r²SCAN_GPa": {"C11": 322, "C12": 78, "C13": 51, "C22": 245, "C23": 31, "C33": 338, "C44": 144, "C55": 64, "C66": 79}, "band_gap_eV": {"r²SCAN": 5.63, "HSE06": 6.59, "PBEsol": 4.95}, "gap_under_pressure_meV_per_GPa": {"r²SCAN": 66.4, "HSE06": 57.8, "PBEsol": 64.8}}, "lowest_form": {"charge": 2, "net_spin_μB": 2, "structure_in_r²SCAN": {"point_group_within_0.04_Å": "1", "in_words": "One W lies between the sites, with 2 O at 2.17 to 2.19 Å, 4 N at 2.32 to 2.60 Å, 2 Si at 2.73 to 2.77 Å and 1 Si at 2.96 Å. The largest moments, in μB, are 1.62 on W.", "nearest_atoms_Å": ["W 0.00 0.00 0.00", "O -0.05 2.04 0.76", "O -0.04 -1.21 -1.82", "N 1.76 -1.51 0.09", "N -1.83 -1.50 0.09", "N 2.21 1.10 0.02", "N -2.34 1.13 0.03", "Si 1.60 -1.45 -1.67", "Si -1.68 -1.45 -1.66", "Si 2.81 -0.32 0.86"]}, "Bader_charges_and_volumes_in_r²SCAN": "W +1.31 e and 18.7 Å³; the perfect host's N -2.41 e and 17.5 Å³; the perfect host's O -1.70 e and 17.9 Å³; the perfect host's Si +3.26 e and 3.0 Å³", "elastic_dipole_eV": {"r²SCAN": [-10.7, -1.3, 4.0, 2.9, 0.2, 0.1], "HSE06": [-11.4, -0.9, 4.2, 2.9, 0.1, 0.1], "PBEsol": [-13.0, -3.3, 3.3, 2.4, 0.1, 0.1]}, "relaxation_volume_Å3": {"r²SCAN": -2.5, "HSE06": -2.1, "PBEsol": -4.9}, "relaxation_volume_with_the_Fermi_level_at_the_conduction_band_Å3": {"r²SCAN": 18.8, "HSE06": 16.4, "PBEsol": 15.9}}, "saddle": {"charge": 2, "net_spin_μB": 2, "structure_in_r²SCAN": {"point_group_within_0.04_Å": "m", "in_words": "One W lies between the sites, with 1 O at 2.06 Å, 1 O at 2.23 Å, 2 N at 2.34 Å and 2 Si at 2.83 to 2.84 Å. The host's other largest moves are N by 0.34 Å and N by 0.32 Å. The largest moments, in μB, are 1.66 on W.", "nearest_atoms_Å": ["W 0.00 0.00 0.00", "O 0.00 -1.36 1.55", "O 0.00 1.97 -1.05", "N -2.19 -0.14 0.81", "N 2.19 -0.14 0.82", "Si -1.64 -1.56 1.71", "Si 1.65 -1.56 1.71"]}, "Bader_charges_and_volumes_in_r²SCAN": "W +1.31 e and 19.1 Å³", "elastic_dipole_eV": {"r²SCAN": [-7.0, 5.8, 2.4, -2.7, 0.0, 0.0], "HSE06": [-7.6, 5.9, 2.3, -2.5, 0.0, 0.0], "PBEsol": [-8.3, 7.2, 3.5, -1.4, 0.0, 0.0]}, "relaxation_volume_Å3": {"r²SCAN": 1.6, "HSE06": 1.4, "PBEsol": 2.5}, "relaxation_volume_with_the_Fermi_level_at_the_conduction_band_Å3": {"r²SCAN": 22.9, "HSE06": 19.9, "PBEsol": 23.2}}, "hop": {"largest_moves_between_its_ends": "W by (0.0, -1.4, -1.1) Å", "barrier_eV": {"r²SCAN": 0.97, "HSE06": 0.98, "PBEsol": 1.05}, "migration_dipole_eV": {"r²SCAN": [3.6, 7.1, -1.6, -2.7, 0.0, 0.0], "HSE06": [3.8, 6.8, -1.8, -2.5, 0.0, 0.0], "PBEsol": [4.6, 10.5, 0.1, -1.4, 0.0, 0.0]}, "migration_volume_Å3": {"r²SCAN": 4.1, "HSE06": 3.5, "PBEsol": 7.3}, "slopes_of_the_barrier": {"meV_per_%_of_biaxial_strain": {"(0 0 1)": {"r²SCAN": -111, "HSE06": -111, "PBEsol": -151}}, "meV_per_%_of_strain_under_uniaxial_stress": {"[1 0 0]": {"r²SCAN": -17, "HSE06": -17, "PBEsol": -15}}}, "classical_rates_with_an_assumed_prefactor_of_1e13_per_s": {"at_400_°C": {"log10_of_hops_per_s": {"r²SCAN": 5.8, "HSE06": 5.7, "PBEsol": 5.2}, "factor_at_1_GPa_of_pressure": {"r²SCAN": 0.64, "HSE06": 0.68, "PBEsol": 0.46}, "range_of_the_methods_in_decades": 0.6}}}, "agreement_of_the_methods": "Each of the defect's volumes and slopes has 3 methods. Of the 7 that aren't close to zero, they agree on every sign, and their range is a median 27% of the largest size.", "series_in_r²SCAN": {"hydrostatic_pressure": {"volume_change_%": [-1.5, 0.0, 1.5], "pressure_GPa": [1.95, 0.0, -2.08], "lowest_form": {"mean_distance_from_W_to_its_2_nearest_O_Å": [2.157, 2.18, 2.191]}, "saddle": {"mean_distance_from_W_to_its_2_nearest_O_Å": [2.13, 2.148, 2.168]}, "barrier_eV": [1.032, 0.968, 0.925]}, "biaxial_strain_on_(0 0 1)": {"strain_%": [-2.0, -1.0, 0.0, 1.0, 2.0], "stress_GPa": [-6.44, -3.37, 0.0, 3.68, 7.53], "volume_change_per_unit_strain": 1.76, "lowest_form": {"mean_distance_from_W_to_its_2_nearest_O_Å": [2.148, 2.165, 2.18, 2.185, 2.187]}, "saddle": {"mean_distance_from_W_to_its_2_nearest_O_Å": [2.108, 2.124, 2.148, 2.174, 2.197]}, "barrier_eV": [1.268, 1.094, 0.968, 0.872, 0.804]}, "uniaxial_stress_along_[1 0 0]": {"strain_%": [-1.0, 0.0, 1.0], "stress_GPa": [-2.91, 0.0, 2.94], "volume_change_per_unit_strain": 0.57, "lowest_form": {"mean_distance_from_W_to_its_2_nearest_O_Å": [2.181, 2.18, 2.166]}, "saddle": {"mean_distance_from_W_to_its_2_nearest_O_Å": [2.147, 2.148, 2.15]}, "barrier_eV": [0.989, 0.968, 0.96]}}, "run_times": ["r²SCAN relaxation and search for lower states of the perfect supercell, in the DFT code (160 atoms): 101 s on 8 vCPUs (AMD EPYC).", "r²SCAN relaxation and search for lower states, in the DFT code (161 atoms): 310 s on 8 vCPUs (AMD EPYC 9755).", "r²SCAN relaxations and searches for lower states under strain of the perfect supercell, in the DFT code, 3 runs (160 atoms): 156 to 574 s each on 8 vCPUs (AMD EPYC).", "r²SCAN relaxations and searches for lower states under strain, in the DFT code (161 atoms): 2,042 s on 8 vCPUs (AMD EPYC 9755).", "r²SCAN saddle search and search for lower states, in the DFT code (161 atoms): 2,502 s on 8 vCPUs (AMD EPYC 9755).", "r²SCAN saddle searches and searches for lower states under strain, in the DFT code (161 atoms): 11,464 s on 8 vCPUs (AMD EPYC 9755).", "HSE06 relaxation and search for lower states of the perfect supercell, in the DFT code (160 atoms): 24 s on one H200.", "HSE06 relaxation and search for lower states, in the DFT code (161 atoms): 44 s on one H100.", "HSE06 saddle search and search for lower states, in the DFT code (161 atoms): 49 s on one H100.", "PBEsol relaxation and search for lower states of the perfect supercell, in the DFT code (160 atoms): 53 s on 8 vCPUs (AMD EPYC).", "PBEsol relaxation and search for lower states, in the DFT code (161 atoms): 136 s on 8 vCPUs (AMD EPYC 9755).", "PBEsol saddle search and search for lower states, in the DFT code (161 atoms): 378 s on 8 vCPUs (AMD EPYC 9755)."]}